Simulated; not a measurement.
{"fragment": "TiBr", "formula": "TiBr", "face": "C49-TiSi₂(021)", "about": "Part of a network of reactions for the thermal atomic layer deposition of TiSi2 on itself. The slab was cut from the crystal at rev-vdW-DF2's lattice (a = 3.537, b = 13.585, c = 3.572 Å), and is 8.6 Å thick, with its lowest 56% of atoms held and Si outermost. In rev-vdW-DF2 it had the lowest surface energy, by only 0.1%, of 34 endings of 9 low-index faces that aren't polar, each in its smallest cell, at chemical potentials midway between those of the film's equilibria with its two neighbouring solids. In rev-vdW-DF2's tests of this slab with Cl, CO and an adatom, a finer k-mesh than the energies' moved an energy of adsorption by up to 0.010 eV (0.7%), a wider cell (where the site was the same) by 0.01 eV (0.8%), and more held layers by 0.04 eV (3.3%), where the percentages are of those energies' mean size. By rev-vdW-DF2's static energies this ending would take up more Si even at the film's Si-poor limit, so a lone fragment here binds to a face that would probably be partly covered. The solid TiSi2 of a cycle's reactions is the usual form, against which this one's static energy is -0.015 eV an atom in rev-vdW-DF2. The film is taken to be this form of the crystal, though it may grow in another, or be amorphous.", "method": "Plane-wave PAW DFT. rev-vdW-DF2 made the structures and vibrations, from starts that learned potentials proposed, and r²SCAN+rVV10, optB88-vdW and RPBE are single points on those structures. optB88-vdW is close kin to rev-vdW-DF2, so their agreement shows little, and RPBE has no dispersion, so it binds large fragments too weakly. A star marks what is adsorbed. Each fragment is alone in its cell on a clean face, where a film that grows is crowded and rough. Energies are electronic, with no zero-point energy unless they say so. The slab is Ti30Si60, with its lowest 50 atoms held, in a cell of 1.36 nm² by 25 Å, with a dipole correction. Its k-mesh is 2×2 shifted for structures and 3×3 for energies, which are extrapolated from a Gaussian smearing of 0.2 eV. Each energy had a search for lower electronic states. rev-vdW-DF2's also tested for a magnet, and the other methods have spin only where it found one. Free molecules and solids were relaxed in rev-vdW-DF2 too, in cells and meshes of their own, and each method has one cutoff for them and the slab. Atoms count as bonded within 1.22 times the sum of their covalent radii plus 0.1 Å, and hollows of different stacking aren't told apart. Wavenumbers are with the slab held still, so by the reduced mass the stretch of a bond to one of its atoms is too low, by up to about half where that atom is much the lighter.", "search": "The learned potential PET-MAD relaxed 40 starts, which were made by docking it at random sites. It then tried 16 changes to the lowest. Another learned potential relaxed 48 more starts. DFT relaxed 3 of the proposed structures.", "known_errors": ["Against 9 binding energies of H, O and small molecules on Ru, Rh and Ir, derived from measurements, the mean absolute error was 0.33 eV (29% of the mean size) in rev-vdW-DF2, 0.49 (43%) in r²SCAN+rVV10, 0.33 (29%) in optB88-vdW and 0.29 (25%) in RPBE. In rev-vdW-DF2, all of them were too strong. RPBE's error is mostly that of NH₃ and two alkanes, which it binds too weakly or not at all. In rev-vdW-DF2, 7 differences between them of over 0.2 eV (0.61 on average) were 25% off, and 100% had the right sign. So rev-vdW-DF2 missed our pass mark (0.2 eV and 25%, with differences under 50% off and 85% right in sign). Trends between faces are barely tested. No measured case had a halogen, a precursor or a large ligand, or was on Mo or a compound.", "In all 26 whole reactions that were checked against tabulated enthalpies (of metal halides, carbonyls and RuO₄), all four methods put the way from the gaseous precursor to the film too far uphill, by a mean 1.6 to 1.9 eV a molecule (47% to 57% of the mean size). Their spread doesn't show this error, and how it's shared among the steps is unknown.", "A random 75 early fragments were searched again, about three times as hard and from another seed. In rev-vdW-DF2 that found a state over 0.1 eV lower (3% of a mean formation energy) in 6 of them, by at most 0.8 eV. The larger ones among them had had about 50 to 65 starts on PET-MAD, where later ones have 112."], "formation_energy_eV": {"reaction": "Ti(solid) + HBr(g) → TiBr* + 0.5 H2(g)", "rev-vdW-DF2": -2.7, "r²SCAN+rVV10": -2.92, "optB88-vdW": -2.75, "RPBE": -2.45, "range": "0.47 eV, 17% of their mean size (0.22 eV without RPBE)", "signs": "agree"}, "in_rev-vdW-DF2": {"bonded": "Ti to 4 Si and 2 Ti", "bonds_to_the_slab_Å": {"Ti1–Si(s)": [2.51, 2.51, 2.65, 2.89], "Ti1–Ti(s)": [2.86, 2.86]}, "own_bonds_Å": {"Ti1–Br2": 2.37}, "bader_charge_e": 0.65, "bader_charges_e": {"Ti1": 1.19, "Br2": -0.54}, "work_function_eV": {"clean": 4.95, "with_it": 5.2}, "d_band_centre_of_the_bonded_atoms_when_clean_eV": 1.01, "largest_move_of_a_slab_atom_Å": 0.15, "wavenumbers_cm-1": "26 26 118 179 232 351", "poses_and_their_eV_above_it_on_the_structures_mesh": [["Ti to 4 Si and 2 Ti", 0.0], ["Ti to 4 Si and 1 Ti", 0.66]], "structure_Å": "Ti1 0.00 0.00 0.69; Br2 0.36 0.42 3.00; Si(s) -0.34 -0.39 -1.90; Ti(s) 2.23 -0.22 -1.09; Ti(s) -0.53 2.17 -1.09; Si(s) 0.52 -2.26 -0.27; Si(s) -2.31 0.19 -0.27; Si(s) 1.85 2.13 0.04"}, "run_times": ["a search for a fragment's poses with the learned potential PET-MAD (92 atoms): 103 s on 16 vCPUs (AMD EPYC).", "relaxations with a learned potential, and not DFT (92 atoms): 7 s on one shared H100.", "rev-vdW-DF2 relaxation of a slab, 4 runs (90 to 92 atoms): 52 to 249 s each on 16 vCPUs (AMD EPYC, Intel Xeon).", "rev-vdW-DF2 single point on a slab, with a search for lower electronic states, 3 runs (90 to 92 atoms): 31 to 1,254 s each on 16 vCPUs (AMD EPYC, Intel Xeon).", "r²SCAN+rVV10 single point on a slab, with a search for lower electronic states, 2 runs (90 to 92 atoms): 119 to 195 s each on 16 vCPUs (AMD EPYC, Intel Xeon).", "optB88-vdW single point on a slab, with a search for lower electronic states, 2 runs (90 to 92 atoms): 33 to 104 s each on 16 vCPUs (AMD EPYC, Intel Xeon).", "RPBE single point on a slab, with a search for lower electronic states, 2 runs (90 to 92 atoms): 44 to 59 s each on 16 vCPUs (AMD EPYC).", "rev-vdW-DF2 force constants of an adsorbate by finite differences in the DFT code (92 atoms): 180 s on 16 vCPUs (AMD EPYC)."]}